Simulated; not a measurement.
{"formula": "Cu3P", "space_group": "P-3m1", "property": "relaxed structure and formation energy", "method": {"name": "r²SCAN", "program": "dft", "known_error": "On compounds other than oxides and halides in our tests, it missed measured formation enthalpies by 0.06 eV per atom and volumes by 1.6% on average. Its competing phases and elements may have used one too. Put on one zero, their energies agreed within 0.13 meV per atom in nine of ten, but about one magnetic run in fifty ended in another state."}, "notes": ["A learned potential took the relaxation's first steps, and DFT finished it. No distortion of lower symmetry was looked for, except any that an order of spins or orbitals brings, so the crystal may be unstable against one.", "The hull is built from a list of measured and predicted phases of these elements, in the same method. Most of those were relaxed by a learned potential and then loosely by DFT, which in a few left the potential's cell as it was.", "In our tests the cohesive energies of 22 transition metals missed by 0.4 eV per atom on average, and a compound carries its elements' errors in proportion.", "The states at the Fermi level are averaged over about 0.1 eV.", "A label such as Cu1 counts that element's sites, in the structure's order.", "The formation energy is relative to fcc Cu and black P (measured enthalpies usually start from red P or else from white P, which lies higher).", "A real form can lie above another if it is made at high pressure or temperature. DFT can also misrank two forms, as r²SCAN puts rutile above anatase, and hcp Co above bcc."], "caution": "Some of these results are doubtful; see the notes after them.", "values": {"formation_energy_eV_per_atom": -0.009, "energy_above_hull_meV_per_atom": 83, "cohesive_energy_eV_per_atom": 3.78, "band_gap_eV": 0.0, "states_at_fermi_level_per_eV_per_atom": 0.11, "unenhanced_sommerfeld_coefficient_mJ_per_K2_per_mol_of_atoms": 0.27, "density_g_per_cm3": 7.39, "volume_Å3_per_atom": 12.45, "magnetic_order": "none", "dimensions_of_bonding": 3, "is_polar": false, "nearest_neighbours_Å": {"Cu–P": 2.3}, "neighbours": {"Cu1": "3 P at 2.36 Å and 10 Cu at 2.56 to 3.00 Å", "Cu2": "4 P (1 at 2.30 and 3 at 2.76 Å) and 7 Cu (3 at 2.46, 1 at 2.49 and 3 at 2.56 Å) [CuP₄ tetrahedron, uneven bonds, angles 94 to 123°]", "Cu3": "4 P (1 at 2.31 and 3 at 2.53 Å) and 7 Cu (1 at 2.49, 3 at 2.66 and 3 at 2.72 Å) [CuP₄ tetrahedron, angles 105 to 113°]", "P": "11 Cu at 2.30 to 2.76 Å"}, "lowest_mixture_of_other_formulas": [{"formula": "Cu2P", "space_group": "Fm-3m", "share_of_atoms": 0.75, "formation_energy_eV_per_atom": -0.123, "structure_is_from": "Alexandria"}, {"formula": "Cu", "share_of_atoms": 0.25}], "energy_above_that_mixture_meV_per_atom": 83}, "measured": ["Measured on Cu3P (P63cm): density 7.147 g/cm³.", "Measured on Cu3P (Cu3As type, hexagonal): density 7.15 g/cm³.", "Measured on Cu3P (P63cm): formation enthalpy -151.5 kJ/mol (298 K).", "Measured on Cu3P (P63cm): formation enthalpy -32 kcal/mol.", "Measured on Cu3P (P63cm): formation enthalpy -36.2 kcal/mol (298 K).", "Measured: volume 13.03 Å³/atom (diffraction)."], "structure": {"cell": {"a": 4.023, "c": 7.107}, "sites": [["Cu", "2c", 0, 0, 0.2092], ["Cu", "2d", "1/3", "2/3", 0.0575], ["Cu", "2d", "1/3", "2/3", 0.4082], ["P", "2d", "1/3", "2/3", 0.7336]], "relaxed_in": "r²SCAN", "before_relaxation": {"source": "a calculated one from the Materials Project", "space_group": "P-3m1", "cell": {"a": 4.022, "c": 7.105}, "sites": [["Cu", "2c", 0, 0, 0.2223], ["Cu", "2d", "1/3", "2/3", 0.0647], ["Cu", "2d", "1/3", "2/3", 0.4151], ["P", "2d", "1/3", "2/3", 0.7397]]}}, "notes_on_the_results": {"notes": ["In a separate calculation of its elastic constants at 0 K, a strain lowered the structure's energy, so it came out mechanically unstable. These values are for it undistorted.", "Another structure of this formula, one built by analogy with a form of Cu₃As, in space group I-43d, lies 72 meV per atom below the crystal. That structure has a formation energy of −0.081 eV per atom and 12.7 Å³ per atom, and is listed with 32 atoms in its primitive cell. On its own mesh of k-points, that structure's gap is zero in r²SCAN.", "The relaxed crystal is itself among the listed phases, one from the Materials Project, and the Materials Project or the COD lists a sample in its space group.", "No lower state came from starting with parallel spins.", "Its electrons could fill whole bands, but these overlap the next by at least 1.66 eV."]}, "run_times": {"relaxation_and_ground_state": ["r²SCAN single point, 5 runs (8 atoms): from 6 s (375 k-points, light settings) to 13 s (1,029 k-points) on 4 vCPUs, summing to 43 s.", "r²SCAN relaxation (8 atoms, 450 k-points, 7 steps): 14 s on 4 vCPUs (AMD EPYC).", "r²SCAN single point with band energies (8 atoms, 576 k-points, bands at 274 k-points): 7 s on 16 vCPUs (AMD EPYC).", "Together these used 5.7 vCPU-minutes."]}}